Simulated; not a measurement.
{"title": "On bare CuO(111), one Cu atom takes 2 Cl and then 1 TMEDA", "sort": "ligand addition", "process": "A model of a step in thermal atomic layer etching. Materials and reagents are varied systematically, so this pair needn't be a known or workable etch.", "surface": "bare CuO(111). The reacting atom is one of the top Cu atoms, chosen for its low coordination. It starts with 3 O as neighbours.", "notation": "Each energy is that of its equation's right side less the left, so it's negative where energy is released. What isn't in square brackets is a gas. TMEDA is tetramethylethylenediamine.", "series": [{"series": "On oxides, a metal atom takes 2 Cl and then 1 TMEDA", "what_changes": "the surface", "here": "bare CuO(111)"}, {"series": "On bare CuO(111), one Cu atom takes 2 Cl and then 1 of a neutral base", "what_changes": "the ligand", "here": "TMEDA"}], "method": {"slab": "The slab was cut from the crystal, at r²SCAN+rVV10's lattice, as a stoichiometric and nonpolar one whose ending the learned potential PET-MAD chose. Both its sides were relaxed in r²SCAN+rVV10 before its lowest atoms were held. Its ions start in high spin, in an antiferromagnetic order. The searches for lower electronic states keep that order, and no Hubbard U is used. For this record DFT relaxed all but the 32 held atoms of the slab's 128 (Cu₆₄O₆₄), in a periodic cell of 11.49 by 12.90 Å at 111° (1.39 nm²) that is 27.5 Å high.", "dft": "Plane-wave PAW DFT in our DFT code, with a cutoff of 570 eV (around which the plane waves fade out), a 2×2 mesh of k-points shifted from Γ by 0.5 and 0.5 of a step, Gaussian smearing of 0.02 eV and a dipole correction. Each gas is one molecule in a box, at the same cutoff. Structures were converged on r²SCAN+rVV10's own forces, to 0.03 eV/Å unless a doubt says otherwise, by our optimiser, in which a learned potential only chooses the next point. Each energy is then a single point with a search for lower electronic states, magnetic ones included. The values in HSE06-D3(BJ), rev-vdW-DF2 and RPBE are such single points on r²SCAN+rVV10's structures, and not those methods' own minima or saddles. RPBE has no dispersion term, so can put a state that dispersion binds, as it does a large adsorbed molecule, far too high.", "search": "Each changed surface was searched with the potential PET-MAD-S 1.6, learned from r²SCAN without spin, with D3(BJ) added, in 480 to 720 relaxations from random starts, short hot dynamics, ligands placed anew, hops of anions and hops of protons. The lowest forms were then annealed and ranked again by a second learned potential, for further starts. Only forms in which every ligand is whole and bonded to the reacting atom, and no other metal atom has moved by over 1.6 Å, were counted. Those counts include a deeper search, from new starts and with more moves of anions, for the surface with 2 Cl on its Cu atom and 2 H on its O atoms, the surface with 2 Cl and 1 TMEDA on its Cu atom and 2 H on its O atoms and the surface without its Cu atom and with 2 H in its place. Some of its starts had the Cl and OH where other ligands' searches had put them. The vacancy was also searched without the limit on moves, which found nothing over 0.1 eV below the given form. More starts were then made from these states' forms and their relatives' (with other ligands, or more or fewer, on this slab or a like one), and most were first relaxed and ranked with a second learned potential. Such a start led DFT to the given form of [the surface without its Cu atom and with 2 H in its place]. This record's counts and times leave out that ranking, and the starts that weren't kept. Molecules' shapes and spins were searched with the learned potential OrbMol-v2. DFT relaxed the lowest one or few of each, and its own lowest is given. A lower form may exist.", "crystal": "The bulk crystal is CuO in the space group P2_1/c, relaxed in r²SCAN+rVV10, with a 3×6×4 mesh of k-points. It starts as an antiferromagnet, and its largest moment in μB ends at 0.7 in HSE06-D3(BJ), 0.4 in RPBE, 0.3 in rev-vdW-DF2 and 0.6 in r²SCAN+rVV10."}, "known_errors": ["This sort of step hasn't been checked against measurements on surfaces.", "A search with twice the effort and another seed led DFT to a form of one of the changed surfaces over 0.1 eV lower in 11 of 46 repeated cases (by up to 1.33 eV). Those repeats were made without any deeper search. On halides, slabs with 1.5 to 2.1 times the atoms changed 12 cases' energies by 0.076 eV on average (2.1% of their mean size), and by at most 0.22. VASP, on the same structures and where it found the same total moments, changed 26 cases' energies by 0.035 eV on average (1.3% of their mean size), and by at most 0.18. A finer k-mesh changed 24 cases' energies by 0.007 eV on average (0.2% of their mean size), and by at most 0.08.", "With two or more ligands on the atom, one search alone can miss a far lower form. ", "Molecules and crystals passed our check of the changes between like cases, against measured or tabulated enthalpies, which include the vibrations that these energies lack. r²SCAN+rVV10's mean errors, with their shares of the enthalpies' mean size, were 0.17 eV (5%) for 19 sublimations of halides, 0.10 eV (9%) for 13 gaseous dimers and adducts, 0.31 eV (33%) for 9 gas reactions that each exchange two to four F for Cl (half of it from InF₃ alone) and 0.33 eV (35%) for 4 reactions that form gaseous acetylacetonates. In the first two groups its values mostly lie above the enthalpies. On r²SCAN+rVV10's structures the four shares were 4, 8, 50 and 52% in HSE06-D3(BJ); 11, 10, 39 and 46% in rev-vdW-DF2; 43, 42, 41 and 53% in RPBE; 4, 5, 35 and 24% in ωB97M-V.", "Energies are electronic ones, extrapolated to no smearing, with no zero-point, thermal or entropy terms and no spin–orbit coupling. They hold for this slab and coverage, and the slab's size wasn't varied for this case.", "These are differences between minima. No barrier was calculated, nor any decomposition of the ligands, and each gas is the one written molecule, though some would condense or form larger ones."], "doubts": ["r²SCAN+rVV10 makes CuO's cell 10% shorter along a and 14% longer along b than measured (Crystallography Open Database, 7212242), and the slab has that lattice.", "Some of these results are doubtful; see the notes after them."], "values": [{"quantity": "energy to take up the last ligand", "definition": "[the surface with 2 Cl on its Cu atom and 2 H on its O atoms] + TMEDA → [the surface with 2 Cl and 1 TMEDA on its Cu atom and 2 H on its O atoms]", "eV": {"r²SCAN+rVV10": -1.26, "HSE06-D3(BJ)": -1.09, "rev-vdW-DF2": -1.12}}, {"quantity": "energy for the atom to leave with its ligands", "definition": "[the surface with 2 Cl and 1 TMEDA on its Cu atom and 2 H on its O atoms] → [the surface without its Cu atom and with 2 H in its place] + CuCl₂(TMEDA)", "eV": {"r²SCAN+rVV10": 2.92, "HSE06-D3(BJ)": 2.48, "rev-vdW-DF2": 2.53}}, {"quantity": "energy of the whole removal from this site", "definition": "[the starting surface] + 2 HCl + TMEDA → [the surface without its Cu atom and with 2 H in its place] + CuCl₂(TMEDA)", "eV": {"r²SCAN+rVV10": -2.36, "HSE06-D3(BJ)": -2.48, "rev-vdW-DF2": -1.8, "RPBE": -1.5}, "agreement": "The 3 methods with dispersion agree on the sign, and span 0.68 eV, or 29% of r²SCAN+rVV10's value. RPBE, without dispersion, has the same sign as r²SCAN+rVV10."}, {"quantity": "energy of the whole removal from the bulk crystal", "definition": "[one Cu atom's share of the bulk crystal] + 2 HCl + TMEDA → CuCl₂(TMEDA) + H₂O", "eV": {"r²SCAN+rVV10": -1.37, "HSE06-D3(BJ)": -1.39, "rev-vdW-DF2": -1.36, "RPBE": -1.44}, "agreement": "The 3 methods with dispersion agree on the sign, and span 0.03 eV, or 2% of r²SCAN+rVV10's value. RPBE, without dispersion, has the same sign as r²SCAN+rVV10."}], "notes": ["In the search for the surface with 2 Cl on its Cu atom and 2 H on its O atoms, the learned potential met a form 0.21 eV below its own lowest, in which a ligand was no longer bonded to the reacting atom, and which DFT didn't calculate. That form was passed over, so the state may be metastable.", "In the search for the surface with 2 Cl and 1 TMEDA on its Cu atom and 2 H on its O atoms, the learned potential met a form 0.63 eV below its own lowest, in which a ligand was no longer bonded to the reacting atom, and which DFT didn't calculate. That form was passed over, so the state may be metastable.", "For the surface with 2 Cl and 1 TMEDA on its Cu atom and 2 H on its O atoms, a form whose total moment is 2 μB smaller lies only 0.21 eV higher in r²SCAN+rVV10. The other methods didn't calculate it.", "With 2 Cl and 1 TMEDA, the Cu atom has moved 2.3 Å from its site, and is already partly removed.", "In RPBE and rev-vdW-DF2 a slab has next to no gap where r²SCAN+rVV10 gives it one, so those values are less sure.", "rev-vdW-DF2's values are less sure, since the program warned of the starting surface, the surface with 2 Cl on its Cu atom and 2 H on its O atoms, the surface with 2 Cl and 1 TMEDA on its Cu atom and 2 H on its O atoms and the surface without its Cu atom and with 2 H in its place (changed order, unconfirmed state).", "In rev-vdW-DF2 the atoms' moments differ much from r²SCAN+rVV10's in the starting surface, the surface with 2 Cl on its Cu atom and 2 H on its O atoms, the surface with 2 Cl and 1 TMEDA on its Cu atom and 2 H on its O atoms and the surface without its Cu atom and with 2 H in its place.", "RPBE's values are less sure, since the program warned of the starting surface, the surface with 2 Cl on its Cu atom and 2 H on its O atoms, the surface with 2 Cl and 1 TMEDA on its Cu atom and 2 H on its O atoms and the surface without its Cu atom and with 2 H in its place (changed order, lower energy magnetic state, unconfirmed state).", "In RPBE the atoms' moments differ much from r²SCAN+rVV10's in the starting surface, the surface with 2 Cl on its Cu atom and 2 H on its O atoms, the surface with 2 Cl and 1 TMEDA on its Cu atom and 2 H on its O atoms and the surface without its Cu atom and with 2 H in its place."], "states": {"about": "All of these are r²SCAN+rVV10's, unless a key names another method. An atom's number is its place in the cell, and a bonded neighbour is any atom within about 1.3 times the sum of the covalent radii. Atoms' moments are Hirshfeld's. A slab's gap and edges are those of the whole thin slab at its k-points, surface states and underside included, so they aren't the material's own. Those points omit Γ, so they can overstate even the slab's gap, and serve only to compare states. Where a molecule has no bound empty level, its LUMO is a state of its box. The dipole is the whole cell's, and is positive where its positive end is on top. Numbers differ from state to state. Positions are those of the reacting atom, its ligands and their bonded neighbours, or of the atoms around a vacancy, with the vacuum along +z.", "each": [{"state": "the starting surface", "formula": "Cu₆₄O₆₄", "bonded_neighbours_Å": {"Cu60": "O120 1.81, O112 1.90, O100 1.93"}, "bonds_that_tie_it_to_the_surface_Å": {"Cu60": [1.81, 1.9, 1.93]}, "bader_charges_e": {"Cu60": 0.99}, "moments_muB": {"cell": 0.0, "Cu60": 0.51, "sizes on the other Cu": "0.51 to 0.57"}, "gap_eV": {"r²SCAN+rVV10": 0.4, "HSE06-D3(BJ)": 2.13}, "band_edges_from_the_vacuum_eV": {"r²SCAN+rVV10": {"highest_filled": -5.41, "lowest_empty": -5.01}, "HSE06-D3(BJ)": {"highest_filled": -6.24, "lowest_empty": -4.11}}, "dipole_e_Å": 0.0, "positions_Å": "Cu60 -0.82 9.62 13.59; O100 -0.86 9.41 11.67; O112 -0.52 11.47 13.26; O120 -1.07 7.91 14.11"}, {"state": "the surface with 2 Cl on its Cu atom and 2 H on its O atoms", "formula": "Cu₆₄H₂O₆₄Cl₂", "bonded_neighbours_Å": {"Cu60": "O112 1.93, O100 1.99, O120 2.01, Cl130 2.45, Cl131 2.54", "H129": "O120 0.97", "H132": "O118 0.97"}, "bonds_that_tie_it_to_the_surface_Å": {"Cu60": [1.93, 1.99, 2.01]}, "ligands'_bonds_to_metal_atoms_Å": ["Cl: Cl130–Cu60 2.45, Cl130–Cu62 2.25", "Cl: Cl131–Cu45 2.24, Cl131–Cu60 2.54"], "rise_from_its_starting_place_Å": 0.26, "bader_charges_e": {"Cu60": 1.09, "Cl130": -0.58, "sum over the ligands": -1.17}, "moments_muB": {"cell": 0.0, "Cu60": 0.58, "sizes on the other Cu": "0.20 to 0.59"}, "gap_eV": {"r²SCAN+rVV10": 0.19, "HSE06-D3(BJ)": 0.91}, "dipole_e_Å": -0.06}, {"state": "the surface with 2 Cl and 1 TMEDA on its Cu atom and 2 H on its O atoms", "formula": "Cu₆₄C₆H₁₈N₂O₆₄Cl₂", "other_starts_relaxed_by_dft_lie_higher_by_eV": [0.21, 0.35, 0.41, 0.63, 0.69, 0.82], "bonded_neighbours_Å": {"Cu60": "O120 2.00, N132 2.08, Cl130 2.24, Cl156 2.40", "H129": "O120 1.01", "H131": "O112 0.97"}, "bonds_that_tie_it_to_the_surface_Å": {"Cu60": [2.0]}, "ligands'_bonds_to_metal_atoms_Å": ["Cl: Cl130–Cu60 2.24, Cl130–Cu62 2.28", "TMEDA: N132–Cu60 2.08, N137–Cu54 2.21", "Cl: Cl156–Cu45 2.29, Cl156–Cu60 2.40"], "rise_from_its_starting_place_Å": 2.1, "bader_charges_e": {"Cu60": 0.84, "N132": -1.02, "N137": -1.01, "Cl156": -0.64, "sum over the ligands": -0.99}, "moments_muB": {"cell": -1.97, "Cu60": -0.29, "sizes on the other Cu": "0.40 to 0.58"}, "gap_eV": {"r²SCAN+rVV10": 0.05, "HSE06-D3(BJ)": 0.41}, "band_edges_from_the_vacuum_eV": {"HSE06-D3(BJ)": {"highest_filled": -4.68, "lowest_empty": -4.27}}, "dipole_e_Å": 0.85, "positions_Å": "Cu45 -3.46 9.68 13.70; Cu54 1.45 3.71 13.80; Cu60 -0.53 8.76 15.69; Cu62 2.02 9.69 13.68; O112 -0.48 11.66 13.21; O120 -0.96 7.91 13.94; H129 -0.91 8.60 13.21; Cl130 1.22 10.17 15.76; H131 -0.56 10.84 13.73; N132 -0.90 7.16 16.95; C133 -0.27 7.52 18.24; C134 -2.37 7.13 17.14; C135 -0.50 5.79 16.53; C136 1.00 5.58 16.44; N137 1.41 4.23 15.95; C138 0.69 3.17 16.69; C139 2.85 4.09 16.26; H140 -0.70 8.46 18.58; H141 -0.44 6.75 18.99; H142 0.80 7.67 18.10; H143 -2.70 8.11 17.49; H144 -2.64 6.36 17.87; H145 -2.86 6.94 16.19; H146 -0.97 5.60 15.56; H147 -0.93 5.09 17.25; H148 1.43 5.69 17.45; H149 1.47 6.34 15.81; H150 1.14 2.21 16.45; H151 0.74 3.36 17.77; H152 -0.35 3.12 16.37; H153 3.02 4.18 17.34; H154 3.21 3.13 15.91; H155 3.40 4.90 15.76; Cl156 -2.45 10.20 15.69"}, {"state": "TMEDA", "formula": "C₆H₁₆N₂", "bader_charges_e": {"N6": -1.03}}, {"state": "the surface without its Cu atom and with 2 H in its place", "formula": "Cu₆₃H₂O₆₄", "other_starts_relaxed_by_dft_lie_higher_by_eV": [0.12, 0.29, 0.41], "bonded_neighbours_Å": {"H128": "O119 0.98", "H129": "O111 0.97", "O119": "H128 0.98, Cu47 1.92, Cu60 1.93", "O99": "Cu46 1.88, Cu59 1.90, Cu41 1.91", "O111": "H129 0.97, Cu46 1.97, Cu57 1.98, Cu63 1.99"}, "moments_muB": {"cell": -1.0, "sizes on the other Cu": "0.50 to 0.58"}, "gap_eV": {"r²SCAN+rVV10": 0.39, "HSE06-D3(BJ)": 2.08}, "dipole_e_Å": 0.04, "positions_Å": "O99 -0.85 9.39 11.75; O111 -0.52 11.60 13.22; O119 -1.08 7.90 14.08; H128 -1.01 8.57 13.36; H129 -0.58 10.71 13.60"}, {"state": "CuCl₂(TMEDA)", "formula": "CuC₆H₁₆N₂Cl₂", "other_starts_relaxed_by_dft_lie_higher_by_eV": [0.0], "bonded_neighbours_Å": {"Cu1": "N9 2.10, N4 2.10, Cl2 2.19, Cl3 2.19"}, "bader_charges_e": {"Cu1": 0.95, "Cl2": -0.62, "Cl3": -0.62, "N4": -1.03, "N9": -1.03}, "moments_muB": {"molecule": 1.0, "Cu1": 0.55, "Cl2": 0.14, "Cl3": 0.14}, "homo_lumo_gap_eV": {"r²SCAN+rVV10": 1.46, "HSE06-D3(BJ)": 3.15}, "positions_Å": "Cu1 9.12 8.09 8.55; Cl2 7.21 7.04 8.70; Cl3 10.33 6.44 7.78; N4 10.48 9.54 7.89; C5 10.43 9.56 6.41; C6 11.86 9.25 8.31; C7 10.02 10.83 8.45; C8 9.57 10.61 9.87; N9 8.52 9.59 9.90; C10 8.41 8.97 11.23; C11 7.21 10.17 9.54; H12 10.76 8.59 6.05; H13 9.41 9.74 6.09; H14 11.08 10.35 6.02; H15 12.54 10.03 7.93; H16 11.93 9.23 9.40; H17 12.14 8.28 7.93; H18 10.82 11.59 8.39; H19 9.19 11.18 7.84; H20 10.40 10.26 10.48; H21 9.22 11.55 10.32; H22 7.64 8.20 11.20; H23 8.16 9.72 11.99; H24 9.36 8.50 11.49; H25 7.26 10.63 8.55; H26 6.93 10.93 10.28; H27 6.47 9.38 9.51"}, {"state": "HCl", "formula": "HCl", "bonded_neighbours_Å": {"H1": "Cl2 1.28"}, "bader_charges_e": {"H1": 0.29, "Cl2": -0.29}}, {"state": "H₂O", "formula": "H₂O", "bonded_neighbours_Å": {"H1": "O2 0.96"}, "bader_charges_e": {"H1": 0.57, "O2": -1.14}}]}, "notes_on_the_results": {"doubts": ["The program warned of the electronic state or energy of the surface with 2 Cl and 1 TMEDA on its Cu atom and 2 H on its O atoms (unconfirmed state)."]}, "run_times": ["r²SCAN+rVV10 relaxation in our DFT code, with the learned potential PET-MAD choosing the steps, 20 runs (128 to 156 atoms): 198 to 1,269 s each on 32 vCPUs (AMD EPYC, AMD EPYC 9755, Intel Xeon, Intel Xeon 6975P-C).", "r²SCAN+rVV10 single point in our DFT code, with a search for lower electronic states, 20 runs (128 to 156 atoms): 407 to 2,255 s each on 32 vCPUs (AMD EPYC, AMD EPYC 9755, Intel Xeon, Intel Xeon 6975P-C).", "search for low forms with the learned potential PET-MAD and D3(BJ), 19 runs (129 to 156 atoms): 971 to 4,401 s each on 16 vCPUs (AMD EPYC, Intel Xeon).", "search for low forms with the learned potential PET-MAD and D3(BJ) (128 atoms): 2,122 s on 32 vCPUs (AMD EPYC).", "rev-vdW-DF2 single point in our DFT code, with a search for lower electronic states, 5 runs (128 to 156 atoms): 1,757 to 5,266 s each on 32 vCPUs (AMD EPYC, AMD EPYC 9755, Intel Xeon 6975P-C).", "RPBE single point in our DFT code, with a search for lower electronic states, 5 runs (128 to 156 atoms): 2,203 to 6,934 s each on 32 vCPUs (AMD EPYC, AMD EPYC 9755, Intel Xeon).", "HSE06-D3(BJ) single point in our DFT code, with a search for lower electronic states, 5 runs (128 to 156 atoms): 46 to 102 s each on one H100.", "anneals by molecular dynamics, and relaxations with a learned potential, and not DFT, 4 runs (129 to 156 atoms): 86 to 165 s each on one shared H100.", "search for a molecule's low forms with the learned potential OrbMol-v2, 4 runs (2 to 27 atoms): 8 to 70 s each on 8 vCPUs (AMD EPYC).", "r²SCAN+rVV10 relaxation of a molecule in our DFT code, with the learned potential OrbMol-v2 choosing the steps, 5 runs (2 to 27 atoms): 13 to 255 s each on 16 vCPUs (AMD EPYC).", "r²SCAN+rVV10 single point of a molecule in our DFT code, with a search for lower electronic states, 3 runs (2 to 24 atoms): 32 to 62 s each on 8 vCPUs (AMD EPYC).", "rev-vdW-DF2 single point of a molecule in our DFT code, with a search for lower electronic states, 3 runs (2 to 24 atoms): 18 to 32 s each on 8 vCPUs (AMD EPYC).", "RPBE single point of a molecule in our DFT code, with a search for lower electronic states, 3 runs (2 to 24 atoms): 9 to 18 s each on 8 vCPUs (AMD EPYC).", "HSE06-D3(BJ) single point of a molecule in our DFT code, with a search for lower electronic states, 2 runs (24 to 27 atoms): 14 to 21 s each on one H200.", "ωB97M-V single point of a molecule in our DFT code, with a search for lower electronic states, 2 runs (24 to 27 atoms): 26 s each on one H200.", "r²SCAN+rVV10 single point of a molecule in our DFT code, with a search for lower electronic states, 2 runs (27 atoms): 119 to 145 s each on 16 vCPUs (AMD EPYC).", "rev-vdW-DF2 single point of a molecule in our DFT code, with a search for lower electronic states (27 atoms): 91 s on 16 vCPUs (AMD EPYC).", "RPBE single point of a molecule in our DFT code, with a search for lower electronic states (27 atoms): 82 s on 16 vCPUs (AMD EPYC).", "HSE06-D3(BJ) single point of a molecule in our DFT code, with a search for lower electronic states, 2 runs (2 to 3 atoms): 17 to 20 s each on 8 vCPUs (AMD EPYC).", "ωB97M-V single point of a molecule in our DFT code, with a search for lower electronic states, 2 runs (2 to 3 atoms): 60 to 66 s each on 8 vCPUs (AMD EPYC).", "r²SCAN+rVV10 single point of the bulk crystal in our DFT code, with a search for lower electronic states (16 atoms): 14 s on 16 vCPUs (AMD EPYC).", "rev-vdW-DF2 single point of the bulk crystal in our DFT code, with a search for lower electronic states (16 atoms): 15 s on 16 vCPUs (AMD EPYC).", "RPBE single point of the bulk crystal in our DFT code, with a search for lower electronic states (16 atoms): 12 s on 16 vCPUs (AMD EPYC).", "HSE06-D3(BJ) single point of the bulk crystal in our DFT code, with a search for lower electronic states (16 atoms): 17 s on one H200."]}